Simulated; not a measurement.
{"formula": "Y2ZnAl3", "space_group": "P6_3/mmc", "property": "orbital make-up of the electronic states", "method": {"name": "r²SCAN, with Löwdin's projections of the states", "program": "our DFT code", "known_error": "In our tests on 61 crystals, our DFT code and VASP agreed within 0.05 eV on a centre and 1 point on a share nine times in ten, but another choice of orbitals often changes a share by 10 to 60% of itself, and typically moves a centre by 0.1 eV, or by 0.3 for an early metal's d and 0.7 for a metal's p."}, "notes": ["Our DFT code projects the states on free atoms' orbitals, made orthogonal by Löwdin's method, and our own script averages over energy, so counts and shares are approximate.", "A shell's centre is the mean energy of the middle 80% of its filled states, over all its element's atoms, and its marks are the means around their 10% and 90% points. Its count includes its share of the bonds, so a formally empty shell has one too.", "In our tests against measurement (in arXiv:1505.05245 and arXiv:2007.11150), r²SCAN put the d states of Zn and Cd 1.6 to 3.2 eV too high.", "Energies are from the Fermi level, and states are counted down to −17 eV. A shell may have gaps between its marks, so its centre is a mean and needn't be a level. Weight in a distant band can pull a mark far out, and the centre too.", "Densities of states are of both spins, and are converged to about 5%, except beside narrow peaks and in dips. Those at the Fermi level are averaged over about 0.1 eV, so beside a steep edge they take in its tail.", "The rest of the states lies in shells that aren't named, such as most elements' outer s, or in no orbital, as between the atoms. Most metals' empty p shells aren't projected on, so their neighbours' counts and shares take in part of that weight.", "The d shell of Y is wide enough to take in part of the neighbours' states, so its weight in the filled states and at the Fermi level can be too high."], "values": {"filled_shells": {"Y 4d": {"electrons_per_atom": 2.3, "centre_eV": -1.87, "lower_mark_eV": -5.5, "upper_mark_eV": -0.2}, "Zn 3d": {"electrons_per_atom": 9.9, "centre_eV": -7.46, "lower_mark_eV": -7.6, "upper_mark_eV": -7.3}, "Al 3p": {"electrons_per_atom": 2.4, "centre_eV": -3.04, "lower_mark_eV": -6.9, "upper_mark_eV": -0.8}}, "states_at_the_fermi_level_per_eV_per_atom": 0.72, "mean_states_per_eV_per_atom_in_ranges_from_the_fermi_level": {"−1.5 to 0 eV": 0.53, "−0.3 to 0 eV": 0.56, "0 to 0.3 eV": 0.73, "0 to 1.5 eV": 0.47}, "shares_at_the_fermi_level_percent": {"Y 4d": 59, "Al 3p": 23, "Zn 3d": 1, "the rest": 17}, "states_at_the_fermi_level_per_eV_per_atom_of_its_element": {"Y 4d": 1.27, "Zn 3d": 0.024, "Al 3p": 0.33}}, "structure": {"cell": {"a": 5.553, "c": 8.918}, "sites": [["Y", "4f", "1/3", "2/3", 0.0697], ["Zn", "2a", 0, 0, 0], ["Al", "6h", 0.8301, 0.6602, 0.25]], "relaxed_in": "r²SCAN", "starting_structure": "a calculated one from the Alexandria database"}, "ground_state": {"method": "r²SCAN", "program": "our DFT code", "energy_above_hull_meV_per_atom": 39, "magnetic_order": "none"}, "notes_on_the_results": {"notes": ["Within 1.5 eV of the Fermi level the density of states, per eV and atom and averaged over about 0.1 eV, is highest (0.74) at +0.05 eV. It stays above half of that from −2.33 to +0.42 eV, which reaches beyond those 1.5 eV. Within 1.5 eV of the Fermi level it is lowest (0.21) at +1.10 eV.", "The remaining notes are on the crystal's structure and ground state.", "Another structure of this formula, one from Alexandria in space group Fmmm, lies 25 meV per atom below the crystal."]}, "run_times": {"this_property": ["Our DFT code, r²SCAN single point with density of states (12 atoms, 256 k-points, 1,568-point k-mesh for the density of states): 15 s on 16 vCPUs (Intel Xeon)."]}}